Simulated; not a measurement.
{"formula": "Pb3Bi2Te6", "space_group": "R-3m", "property": "relaxed structure and formation energy", "method": {"name": "r²SCAN+rVV10", "program": "dft", "known_error": "On layered crystals in our tests, it missed measured formation enthalpies by 0.08 eV per atom and volumes by 1.9% on average. Its competing phases and elements may have used any of our builds. Put on one zero, their energies agreed within 0.13 meV per atom in nine of ten, but about one magnetic run in fifty ended in another state."}, "notes": ["A learned potential took the relaxation's first steps, and DFT finished it. No distortion of lower symmetry was looked for, except any that an order of spins or orbitals brings, so the crystal may be unstable against one.", "The hull is built from a list of measured and predicted phases of these elements, in the same method. Most of those were relaxed by a learned potential and then loosely by DFT, which in a few left the potential's cell as it was.", "Without spin–orbit coupling, which lowers free atoms of Tl, Pb, Bi and Po, the cohesive energy is too high.", "A label such as Pb1 counts that element's sites, in the structure's order.", "The formation energy is relative to fcc Pb, rhombohedral Bi and trigonal Te.", "Without spin–orbit coupling, the gap in r²SCAN+rVV10 of a compound of Pb, Bi or Po can be far wider than the real one, as it is in PbTe and Bi₂Te₃.", "With spin–orbit coupling a gap in r²SCAN+rVV10 is usually too narrow, so it needn't be nearer the real one than the gap without."], "caution": "Some of these results are doubtful; see the notes after them.", "values": {"formation_energy_eV_per_atom": -0.386, "energy_above_hull_meV_per_atom": 4, "cohesive_energy_eV_per_atom": 3.06, "band_gap_eV": 0.85, "gap_is_direct": true, "least_direct_gap_eV": 0.85, "density_g_per_cm3": 7.89, "volume_Å3_per_atom": 34.52, "magnetic_order": "none", "formation_energy_with_spin_orbit_eV_per_atom": -0.303, "band_gap_with_spin_orbit_eV": 0.0, "states_at_fermi_level_with_spin_orbit_per_eV_per_atom": null, "dimensions_of_bonding": 2, "is_polar": false, "nearest_neighbours_Å": {"Bi–Te": 3.07, "Pb–Te": 3.22}, "neighbours": {"Pb1": "6 Te at 3.23 Å [PbTe₆ octahedron]", "Pb2": "6 Te (3 at 3.22 and 3 at 3.23 Å) [PbTe₆ octahedron]", "Bi": "6 Te (3 at 3.07 and 3 at 3.28 Å) [BiTe₆ octahedron, angles 87 to 94°]", "Te1": "3 Pb at 3.22 Å and 3 Bi at 3.28 Å", "Te2": "3 Bi at 3.07 Å", "Te3": "6 Pb at 3.23 Å"}, "lowest_mixture_of_other_formulas": [{"formula": "PbBi2Te4", "space_group": "R-3m", "share_of_atoms": 0.636, "formation_energy_eV_per_atom": -0.334, "structure_is_from": "the Materials Project"}, {"formula": "PbTe", "space_group": "Fm-3m", "share_of_atoms": 0.364, "formation_energy_eV_per_atom": -0.489, "structure_is_from": "the Materials Project"}], "energy_above_that_mixture_meV_per_atom": 4}, "structure": {"cell": {"a": 4.495, "c": 65.111}, "sites": [["Pb", "3a", 0, 0, 0], ["Pb", "6c", 0, 0, 0.2743], ["Bi", "6c", 0, 0, 0.4525], ["Te", "6c", 0, 0, 0.0884], ["Te", "6c", 0, 0, 0.1888], ["Te", "6c", 0, 0, 0.3628]], "relaxed_in": "r²SCAN+rVV10", "before_relaxation": {"source": "a calculated one, made by putting other elements into a structure from the Materials Project or the Crystallography Open Database and relaxing it with the learned potential PET-OMat", "space_group": "R-3m", "cell": {"a": 4.567, "c": 65.965}, "sites": [["Pb", "3a", 0, 0, 0], ["Pb", "6c", 0, 0, 0.2745], ["Bi", "6c", 0, 0, 0.4513], ["Te", "6c", 0, 0, 0.0877], ["Te", "6c", 0, 0, 0.1907], ["Te", "6c", 0, 0, 0.3626]]}}, "notes_on_the_results": {"notes": ["The values with spin–orbit coupling rest on a further run, with no atom moved. All the others leave it out. In our tests on four compounds of Pb, formation energies lay 0.12 eV per atom below measured enthalpies on average without the coupling, and 0.03 below with it. Its states at the Fermi level have no value with spin–orbit coupling, since the mesh of k-points doesn't resolve so few.", "Through its 6 Te, Pb1 shares edges with 12 Pb, and corners with 6 Pb (Pb–Te–Pb 180°). Through its 6 Te, Pb2 shares edges with 9 Pb and 3 Bi, and corners with 3 Pb (Pb–Te–Pb 180°) and 3 Bi. Through its 6 Te, Bi shares edges with 3 Pb and 6 Bi, and corners with 3 Pb.", "The strongest bonds, judged by their lengths, form layers, and the shortest contact between those is Te–Te at 3.88 Å.", "Learned potentials relaxed some other structures of this formula and put them higher, and DFT didn't calculate them, so one may still be lower. The nearest is in space group C2/m, and is estimated to lie about 20 meV per atom higher.", "The relaxed crystal is itself among the listed phases, one from Alexandria.", "No moments survive from a start with parallel spins.", "The band gap is direct, at the zone-boundary point k = (0, 0, 1.5). Here k is in the reciprocal axes of the conventional cell.", "With spin–orbit coupling any gap is at most 0.04 eV."]}, "run_times": {"relaxation_and_ground_state": ["r²SCAN+rVV10 single point, 2 runs (11 atoms, 25 k-points): 7 s and 8 s (spin-polarised) on 4 vCPUs (Intel Xeon).", "r²SCAN+rVV10 relaxation (11 atoms, 25 k-points, 7 steps): 4 s on one H100 GPU.", "r²SCAN+rVV10 relaxation (11 atoms, 169 k-points, 5 steps): 24 s on 4 vCPUs (AMD EPYC 9R45).", "r²SCAN+rVV10 single point with band energies (11 atoms, 25 k-points, bands at 39 k-points): 9 s on 16 vCPUs (Intel Xeon).", "r²SCAN+rVV10 single point with band energies, 2 runs (11 atoms, 25 k-points): 8 s (bands at 20 k-points) and 16 s (bands at 6 k-points) on 4 vCPUs.", "r²SCAN+rVV10+SOC single point with band energies (11 atoms, 25 k-points, bands at 10 k-points): 12 s on 16 vCPUs (Intel Xeon).", "r²SCAN+rVV10+SOC single point with density of states (11 atoms, 49 k-points, 392-point k-mesh for the density of states): 2.1 min on 16 vCPUs (Intel Xeon).", "Together these used 44 vCPU-minutes and 4 s of an H100."]}}